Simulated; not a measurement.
{"formula": "Cs2Cr4O13", "space_group": "P2_1/c", "property": "effective masses", "method": {"name": "r²SCAN without spin–orbit coupling or phonons, as the bare bands' conductivity masses, averaged over each edge's carriers at 300 K", "program": "The DFT code and BoltzTraP2 26.3.1"}, "notes": ["A carrier's mass is the harmonic mean over directions.", "The distance to the next band is the least at one k-point, among the states within 0.1 eV of the edge.", "A density-of-states mass gives the effective density of states at 300 K, and can lie under the conductivity mass where a band isn't parabolic.", "Values are capped at 50 mₑ. A heavier mass is only rough, and the interpolation's noise can make it far too light.", "Coordinates of k are in the reciprocal axes of the conventional cell.", "The remaining notes are on the crystal's structure and ground state.", "The gap in r²SCAN is typically 20 to 30% too narrow, by our tests."], "caution": "Some of these results are doubtful; see the notes after them.", "structure": {"cell": {"a": 8.034, "b": 20.709, "c": 9.932, "beta": 123.82}, "sites": [["Cs", "4e", 0.0961, 0.2378, 0.502], ["Cs", "4e", 0.4106, 0.5994, 0.586], ["Cr", "4e", 0.055, 0.0765, 0.803], ["Cr", "4e", 0.2212, 0.053, 0.3584], ["Cr", "4e", 0.3861, 0.7241, 0.9501], ["Cr", "4e", 0.4382, 0.6048, 0.1863], ["O", "4e", 0.0464, 0.6152, 0.6211], ["O", "4e", 0.0556, 0.0975, 0.2207], ["O", "4e", 0.1288, 0.1253, 0.7218], ["O", "4e", 0.1329, 0.522, 0.8523], ["O", "4e", 0.2051, 0.7257, 0.3887], ["O", "4e", 0.2402, 0.0343, 0.9385], ["O", "4e", 0.2785, 0.5714, 0.2076], ["O", "4e", 0.3033, 0.0859, 0.5275], ["O", "4e", 0.3228, 0.6519, 0.0164], ["O", "4e", 0.4083, 0.2471, 0.9001], ["O", "4e", 0.4113, 0.7065, 0.8059], ["O", "4e", 0.42, 0.1484, 0.1616], ["O", "4e", 0.4207, 0.0456, 0.3329]], "relaxed_in": "r²SCAN", "starting_structure": "a measured one from the Crystallography Open Database"}, "values": {"electron_mass_mₑ": 48, "electron_masses_by_direction_mₑ": {"at 15° from c": 26, "along b": "over 50", "at 15° from the normal to the bc plane": "over 50"}, "electron_density_of_states_mass_mₑ": 17, "effective_density_of_conduction_states_at_300_K_per_cm3": 1.7e+21, "conduction_bottom_at": "near k = (0.24, 0, −0.58)", "distance_to_the_next_conduction_band_eV": 0.0, "hole_mass_mₑ": "over 50", "hole_masses_by_direction_mₑ": {"at 15° from a": "over 50", "along b": "over 50", "at 15° from the normal to the ab plane": "over 50"}, "hole_density_of_states_mass_mₑ": 21, "effective_density_of_valence_states_at_300_K_per_cm3": 2.4e+21, "valence_top_at": "near k = (0.24, 0, −0.58)", "distance_to_the_next_valence_band_eV": 0.0}, "ground_state": {"method": "r²SCAN", "program": "dft", "energy_above_hull_meV_per_atom": 18, "magnetic_order": "none"}, "notes_on_the_results": {"notes": ["Electrons, whose edge lies at a point near k = (0.24, 0, −0.58): 26.3 mₑ at 15° from c, 78 along b and 82 at 15° from the normal to the bc plane, with a harmonic mean of 47.6. Their density-of-states mass, with all bands and valleys, is 16.6 mₑ. At the edge's own wavevector, the next band lies 0.01 eV higher. Among the states within 0.1 eV of the edge, that vertical distance falls to zero.", "Holes, whose edge lies at a point near k = (0.24, 0, −0.58): 120 mₑ at 15° from a, 150 along b and 230 at 15° from the normal to the ab plane, with a harmonic mean of 150. Their density-of-states mass, with all bands and valleys, is 20.7 mₑ. At the edge's own wavevector, the next band lies 0.01 eV lower. Among the states within 0.1 eV of the edge, that vertical distance falls to zero.", "The interpolation failed our checks on a uniform k-mesh of 48 points, so these masses are from one of 112, with any finer points near the band edges."], "on_the_method": {"known_error": "We have no test on bands as narrow as its electrons' and holes', whose masses depend strongly on the functional, and whose real carriers often hop as small polarons."}}, "run_times": {"this_property": ["r²SCAN single point with band energies, 14 runs (76 atoms, 8 k-points): from 21 s (bands at 2 k-points) to 7.5 min (bands at 160 k-points) on 16 vCPUs, summing to 49 min.", "BoltzTraP2, band interpolation and Boltzmann transport, 2 runs (76 atoms, 20 bands): 3 s (20 irreducible k-points) and 4 s (195 irreducible k-points) on 4 vCPUs (AMD EPYC).", "Together these used 13 vCPU-hours."]}}